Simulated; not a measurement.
{"formula": "SrAgF4", "space_group": "I4/mcm", "property": "shifts of the vibrations at Γ with pressure", "method": {"name": "harmonic modes at Γ, from force constants by displacements in r²SCAN, in cells with 2% less and more volume, with the shape and atoms relaxed, in the same magnetic order", "program": "The DFT code, with our own scripts for the modes and their slopes", "known_error": "We haven't tested a magnet's slopes against measurement, but in 14 insulators without moments, half of 62 measured slopes, all under 10 cm⁻¹ per GPa, were met within 0.4."}, "notes": ["A Grüneisen parameter is −d ln ν/d ln V, and a slope is that times the frequency over the bulk modulus, both at zero pressure and 0 K.", "In our tests, two codes' Grüneisen parameters differed by up to 0.15 for lines above 170 cm⁻¹, and mostly by up to 0.4 for those from 90 to 150, and none under 90 was compared. For a line near 90 cm⁻¹ that pressure softens fast, they were −5.9 and −4.4.", "Polar modes are taken at their transverse frequencies.", "The remaining notes are on the crystal's structure and ground state.", "r²SCAN can choose the wrong magnetic order, or give one to a crystal that really has none."], "caution": "The crystal's structure or ground state is in some doubt; see the notes after the results.", "values": {"highest_mode_slope_cm-1_per_GPa": 6.2, "highest_mode_gruneisen_parameter": 0.94, "least_gruneisen_parameter_of_modes_from_50_cm-1": -1.1, "modes": [{"frequency_cm-1": 83, "symmetry": "Eu", "allowed_in": "infrared", "gruneisen_parameter": 1.5, "slope_cm-1_per_GPa": 1.8, "kinetic_energy_and_motion": "Ag 83%, F 16%; shifts AgF₄ groups"}, {"frequency_cm-1": 87, "symmetry": "Eg", "allowed_in": "Raman", "gruneisen_parameter": -0.6, "slope_cm-1_per_GPa": -0.8, "kinetic_energy_and_motion": "F 93%; turns AgF₄ groups"}, {"frequency_cm-1": 92, "symmetry": "B1u", "allowed_in": "neither Raman nor infrared", "gruneisen_parameter": 2.2, "slope_cm-1_per_GPa": 3.1, "kinetic_energy_and_motion": "Ag 63%, F 37%; shifts AgF₄ groups"}, {"frequency_cm-1": 113, "symmetry": "A2g", "allowed_in": "neither Raman nor infrared", "gruneisen_parameter": 0.2, "slope_cm-1_per_GPa": 0.4, "kinetic_energy_and_motion": "Sr 91%"}, {"frequency_cm-1": 129, "symmetry": "Eu", "allowed_in": "infrared", "gruneisen_parameter": 0.5, "slope_cm-1_per_GPa": 1.0, "kinetic_energy_and_motion": "Sr 51%, Ag 32%, F 17%"}, {"frequency_cm-1": 131, "symmetry": "A2u", "allowed_in": "infrared", "gruneisen_parameter": -1.1, "slope_cm-1_per_GPa": -2.2, "kinetic_energy_and_motion": "F 83%, Ag 16%; bends AgF₄ groups"}, {"frequency_cm-1": 177, "symmetry": "Eg", "allowed_in": "Raman", "gruneisen_parameter": 2.0, "slope_cm-1_per_GPa": 5.3, "kinetic_energy_and_motion": "Sr 92%"}, {"frequency_cm-1": 181, "symmetry": "A1g", "allowed_in": "Raman", "gruneisen_parameter": -0.01, "slope_cm-1_per_GPa": 0.0, "kinetic_energy_and_motion": "F 100%; bends AgF₄ groups"}, {"frequency_cm-1": 187, "symmetry": "A2u", "allowed_in": "infrared", "gruneisen_parameter": 1.93, "slope_cm-1_per_GPa": 5.4, "kinetic_energy_and_motion": "Sr 67%, Ag 17%, F 15%"}, {"frequency_cm-1": 187, "symmetry": "B2g", "allowed_in": "Raman", "gruneisen_parameter": 1.03, "slope_cm-1_per_GPa": 2.9, "kinetic_energy_and_motion": "F 100%; bends AgF₄ groups"}, {"frequency_cm-1": 189, "symmetry": "Eu", "allowed_in": "infrared", "gruneisen_parameter": 0.88, "slope_cm-1_per_GPa": 2.5, "kinetic_energy_and_motion": "F 77%, Ag 22%; bends AgF₄ groups"}, {"frequency_cm-1": 201, "symmetry": "B1g", "allowed_in": "Raman", "gruneisen_parameter": 2.47, "slope_cm-1_per_GPa": 7.4, "kinetic_energy_and_motion": "F 100%; turns AgF₄ groups"}, {"frequency_cm-1": 209, "symmetry": "B1u", "allowed_in": "neither Raman nor infrared", "gruneisen_parameter": 0.02, "slope_cm-1_per_GPa": 0.1, "kinetic_energy_and_motion": "F 83%, Ag 17%; bends AgF₄ groups"}, {"frequency_cm-1": 217, "symmetry": "B2u", "allowed_in": "neither Raman nor infrared", "gruneisen_parameter": 2.28, "slope_cm-1_per_GPa": 7.4, "kinetic_energy_and_motion": "F 100%; bends AgF₄ groups"}, {"frequency_cm-1": 235, "symmetry": "Eg", "allowed_in": "Raman", "gruneisen_parameter": 2.25, "slope_cm-1_per_GPa": 7.9, "kinetic_energy_and_motion": "F 99%; turns AgF₄ groups"}, {"frequency_cm-1": 271, "symmetry": "A2g", "allowed_in": "neither Raman nor infrared", "gruneisen_parameter": 2.4, "slope_cm-1_per_GPa": 9.7, "kinetic_energy_and_motion": "F 91%; turns AgF₄ groups"}, {"frequency_cm-1": 273, "symmetry": "Eu", "allowed_in": "infrared", "gruneisen_parameter": 2.03, "slope_cm-1_per_GPa": 8.3, "kinetic_energy_and_motion": "F 84%; bends AgF₄ groups"}, {"frequency_cm-1": 316, "symmetry": "A1u", "allowed_in": "neither Raman nor infrared", "gruneisen_parameter": 1.65, "slope_cm-1_per_GPa": 7.8, "kinetic_energy_and_motion": "F 100%; bends AgF₄ groups"}, {"frequency_cm-1": 341, "symmetry": "Eg", "allowed_in": "Raman", "gruneisen_parameter": 1.11, "slope_cm-1_per_GPa": 5.6, "kinetic_energy_and_motion": "F 100%; stretches Ag–F antisymmetrically"}, {"frequency_cm-1": 392, "symmetry": "A2u", "allowed_in": "infrared", "gruneisen_parameter": 0.95, "slope_cm-1_per_GPa": 5.6, "kinetic_energy_and_motion": "F 73%, Ag 27%; stretches Ag–F antisymmetrically"}, {"frequency_cm-1": 397, "symmetry": "B1u", "allowed_in": "neither Raman nor infrared", "gruneisen_parameter": 1.08, "slope_cm-1_per_GPa": 6.4, "kinetic_energy_and_motion": "F 80%, Ag 20%; stretches Ag–F antisymmetrically"}, {"frequency_cm-1": 403, "symmetry": "Eu", "allowed_in": "infrared", "gruneisen_parameter": 1.11, "slope_cm-1_per_GPa": 6.7, "kinetic_energy_and_motion": "F 78%, Ag 22%; stretches Ag–F antisymmetrically"}, {"frequency_cm-1": 440, "symmetry": "A1g", "allowed_in": "Raman", "gruneisen_parameter": 0.91, "slope_cm-1_per_GPa": 6.0, "kinetic_energy_and_motion": "F 100%; stretches Ag–F symmetrically"}, {"frequency_cm-1": 443, "symmetry": "B2g", "allowed_in": "Raman", "gruneisen_parameter": 0.94, "slope_cm-1_per_GPa": 6.2, "kinetic_energy_and_motion": "F 100%; stretches Ag–F symmetrically"}], "bulk_modulus_GPa": 67, "percent_change_of_axes_for_1_percent_of_volume": {"a": 0.39, "c": 0.22}}, "structure": {"cell": {"a": 5.756, "c": 11.136}, "sites": [["Ag", "4d", 0, 0.5, 0], ["Sr", "4a", 0, 0, 0.25], ["F", "16l", 0.1873, 0.6873, 0.129]], "relaxed_in": "r²SCAN", "starting_structure": "a calculated one, made by putting other elements into a structure from the Materials Project or the Crystallography Open Database and relaxing it with the learned potential PET-OMat"}, "ground_state": {"method": "r²SCAN", "program": "dft", "energy_above_hull_meV_per_atom": 0, "magnetic_order": "antiferromagnetic"}, "notes_on_the_results": {"notes": ["A separate calculation of its harmonic spectrum, by frozen waves, found no imaginary mode at its own wavevectors.", "The remaining notes are on the crystal's structure and ground state.", "Without a U, the gap in r²SCAN of a compound with moments on an open d shell can be several times too narrow."]}, "run_times": {"this_property": ["r²SCAN relaxation in a fixed cell, 5 runs (24 atoms, 100 k-points, spin-polarised): from 14 s (1 step) to 22 s (4 steps) on 16 vCPUs (AMD EPYC), summing to 89 s.", "r²SCAN finite-difference Γ-point phonons with their ground state, 3 runs (24 atoms, 64 k-points, spin-polarised): 2.3 to 4.6 min each on 16 vCPUs (Intel Xeon), summing to 11 min.", "Together these used 3.3 vCPU-hours."]}}